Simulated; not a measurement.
{"series": "Gases in amorphous Ga₂O₃", "what_changes": "the gas", "about": "These values are gathered from the members' own records, and the series may have further members that aren't given here. A pair of members is compared in the methods that have both. The methods disagree on it if two put it in opposite orders, each by more than any stated margin, and it's otherwise too close to tell if one is within that margin. Signs are counted likewise. A percentage is null where the mean size is within the margin. Agreement between methods doesn't show that they're right.", "quantities": [{"quantity": "the energy of solution at the lowest site, above the free gas, in eV", "methods_and_checks": ["Plane-wave PAW DFT in VASP 6.6.1, at Γ, as medians over up to five periodic amorphous cells of about 100 to 150 atoms, each with one whole, neutral molecule or atom of the gas. The cells were quenched by a learned potential, or built by bond switching with an assumed chemistry, and then relaxed by DFT. A learned potential proposed the sites and paths, with N₂ standing in for O₂ and NO, and r²SCAN+rVV10 converged those that decide. The other methods are single points at its structures, and r²SCAN alone lacks long-range dispersion. There is no zero-point or thermal term. Only the whole gas is followed. One that reacts with a film may be held more tightly, or pass through in another form, which these values leave out. r²SCAN+rVV10's medians, with zero-point energy, were compared with measurements by marks that were set beforehand. For He, Ne, H₂, O₂, Ar and N₂ in plain, melt-quenched amorphous SiO₂ they're 0.07 eV from silica glass's heats of solution on average, and five bind too strongly. That passes the mark of 0.1 eV, but is 64% of their mean size, so it shows little more than that they're small. SiO₂ of ordinary density that was built by bond switching does the same. No other member was checked."], "members": [{"member": "He", "note": "In 5 of 5 cells, r²SCAN+rVV10 gives 0.00, 0.08, 0.22, 0.10 and 0.20.", "r²SCAN+rVV10": 0.1, "rev-vdW-DF2": 0.16, "PBE0-D3(BJ)": 0.11, "r²SCAN": 0.17}, {"member": "Ne", "note": "In 5 of 5 cells, r²SCAN+rVV10 gives -0.11, 0.06, 0.35, 0.11 and 0.29.", "r²SCAN+rVV10": 0.11, "rev-vdW-DF2": 0.32, "PBE0-D3(BJ)": 0.28, "r²SCAN": 0.26}, {"member": "Ar", "note": "In 5 of 5 cells, r²SCAN+rVV10 gives 0.20, 0.72, 1.44, 0.95 and 0.77.", "r²SCAN+rVV10": 0.77, "rev-vdW-DF2": 0.94, "PBE0-D3(BJ)": 1.09, "r²SCAN": 1.16}, {"member": "Kr", "note": "In 5 of 5 cells, r²SCAN+rVV10 gives 0.47, 1.20, 1.58, 1.49 and 1.05.", "r²SCAN+rVV10": 1.2, "rev-vdW-DF2": 1.41, "PBE0-D3(BJ)": 1.36, "r²SCAN": 1.61}, {"member": "H₂", "note": "In 5 of 5 cells, r²SCAN+rVV10 gives -0.12, 0.03, 0.23, 0.06 and 0.26. Doubts: the gas sometimes reacted with the film in the learned potential; a relaxation failed.", "r²SCAN+rVV10": 0.06, "rev-vdW-DF2": 0.15, "PBE0-D3(BJ)": 0.04, "r²SCAN": 0.19}, {"member": "H₂O", "note": "In 5 of 5 cells, r²SCAN+rVV10 gives -1.02, -0.87, -1.01, -0.45 and -0.49. Doubts: the gas often reacted with the film in the learned potential; a relaxation failed.", "r²SCAN+rVV10": -0.87, "rev-vdW-DF2": -0.65, "PBE0-D3(BJ)": -0.73, "r²SCAN": -0.59}, {"member": "N₂", "note": "In 5 of 5 cells, r²SCAN+rVV10 gives 0.17, 0.78, 0.87, 0.94 and 0.89.", "r²SCAN+rVV10": 0.87, "rev-vdW-DF2": 1.12, "PBE0-D3(BJ)": 0.93, "r²SCAN": 1.24}, {"member": "O₂", "note": "In 5 of 5 cells, r²SCAN+rVV10 gives -0.06, 0.54, 0.57, 0.57 and 0.57.", "r²SCAN+rVV10": 0.57, "rev-vdW-DF2": 0.79, "PBE0-D3(BJ)": 0.83, "r²SCAN": 0.92}], "agreement": {"margin": 0.05, "all methods but r²SCAN": {"on_each_member's_sign": {"agree": 7, "disagree": 0, "too_close_to_tell": 1}, "on_each_pair's_order": {"agree": 24, "disagree": 1, "too_close_to_tell": 3}}, "all methods": {"on_each_member's_sign": {"agree": 7, "disagree": 0, "too_close_to_tell": 1}, "on_each_pair's_order": {"agree": 24, "disagree": 1, "too_close_to_tell": 3}}, "rev-vdW-DF2 against r²SCAN+rVV10": {"on_each_member's_sign": {"agree": 8, "disagree": 0}, "on_each_pair's_order": {"agree": 25, "disagree": 0, "too_close_to_tell": 3}, "mean_difference": 0.179, "mean_absolute_difference_as_percent_of_the_mean_size": 31.4, "mean_absolute_difference_in_changes_between_members_as_percent_of_their_mean_size": 10.1}, "PBE0-D3(BJ) against r²SCAN+rVV10": {"on_each_member's_sign": {"agree": 7, "disagree": 0, "too_close_to_tell": 1}, "on_each_pair's_order": {"agree": 24, "disagree": 1, "too_close_to_tell": 3}, "mean_difference": 0.138, "mean_absolute_difference_as_percent_of_the_mean_size": 25.1, "mean_absolute_difference_in_changes_between_members_as_percent_of_their_mean_size": 18.9}, "r²SCAN against r²SCAN+rVV10": {"on_each_member's_sign": {"agree": 8, "disagree": 0}, "on_each_pair's_order": {"agree": 25, "disagree": 0, "too_close_to_tell": 3}, "mean_difference": 0.269, "mean_absolute_difference_as_percent_of_the_mean_size": 47.3, "mean_absolute_difference_in_changes_between_members_as_percent_of_their_mean_size": 21.0}}}, {"quantity": "the barrier to permeation, which is the highest energy on the lowest endless path minus the free gas's, in eV", "methods_and_checks": ["Plane-wave PAW DFT in VASP 6.6.1, at Γ, as medians over up to five periodic amorphous cells of about 100 to 150 atoms, each with one whole, neutral molecule or atom of the gas. The cells were quenched by a learned potential, or built by bond switching with an assumed chemistry, and then relaxed by DFT. A learned potential proposed the sites and paths, with N₂ standing in for O₂ and NO, and r²SCAN+rVV10 converged those that decide. The other methods are single points at its structures, and r²SCAN alone lacks long-range dispersion. There is no zero-point or thermal term. Only the whole gas is followed. One that reacts with a film may be held more tightly, or pass through in another form, which these values leave out. r²SCAN+rVV10's medians, with zero-point energy, were compared with measurements by marks that were set beforehand. Plain, melt-quenched amorphous SiO₂ passes, against silica glass. For He, Ne, H₂, O₂, Ar and N₂ the barriers to diffusion are off by 0.11 eV (14%) on average, and the permeabilities, at 200 to 1,000 °C, by a factor of 5. With Kr too, the permeabilities' activation energies are off by 0.16 eV (19%). Ar's barriers are too high, and O₂'s and N₂'s too low. SiO₂ of ordinary density that was built by bond switching is too open: its permeabilities are about 30 times too high, and their activation energies just miss their mark of 25%. A looser set of four barriers to diffusion, whose real films may differ from these cells, is off by 44%, and misses its mark of 35%. He's in amorphous ZrSiO₄ is within 1%, and water's is too low by under 10% in SiO₂ and by about a quarter in porous SiCOH, but H₂'s in hydrogenated carbon is six times too high. Against membranes that probably have pores or defects, with no mark, the activation energies of He and H₂ in SiC:H are six to eight times too high, and in the most methylated SiCOH, He's is about 20% too high and CO₂'s a third of the measured one. So a deposited film may pass a gas far more easily than these cells do. No other member was checked."], "members": [{"member": "He", "note": "In 5 of 5 cells, r²SCAN+rVV10 gives 1.56, 1.39, 1.36, 1.80 and 1.19.", "r²SCAN+rVV10": 1.39, "rev-vdW-DF2": 1.46, "PBE0-D3(BJ)": 1.46, "r²SCAN": 1.46}, {"member": "Ne", "note": "In 5 of 5 cells, r²SCAN+rVV10 gives 2.30, 2.34, 2.03, 2.89 and 2.20. Doubts: a cell's value is only a lower bound; a cell's value may be too low; a lower path may have been missed.", "r²SCAN+rVV10": 2.3, "rev-vdW-DF2": 2.5, "PBE0-D3(BJ)": 2.47, "r²SCAN": 2.44}, {"member": "Ar", "note": "In 5 of 5 cells, r²SCAN+rVV10 gives 4.70, 3.99, 4.06, 5.06 and 3.99. Doubts: a lower path may have been missed; a cell's value may be too low; a relaxation failed.", "r²SCAN+rVV10": 4.06, "rev-vdW-DF2": 4.16, "PBE0-D3(BJ)": 4.23, "r²SCAN": 4.39}, {"member": "Kr", "note": "In 5 of 5 cells, r²SCAN+rVV10 gives 5.56, 4.70, 4.50, 5.53 and 4.55. Doubts: a lower path may have been missed; a cell's value is only a lower bound.", "r²SCAN+rVV10": 4.7, "rev-vdW-DF2": 4.79, "PBE0-D3(BJ)": 4.78, "r²SCAN": 5.1}, {"member": "H₂", "note": "In 5 of 5 cells, r²SCAN+rVV10 gives 1.80, 1.84, 1.63, 2.11 and 1.48. Doubts: the gas sometimes reacted with the film in DFT; a relaxation failed.", "r²SCAN+rVV10": 1.8, "rev-vdW-DF2": 1.83, "PBE0-D3(BJ)": 1.66, "r²SCAN": 1.9}, {"member": "H₂O", "note": "In 1 of 5 cells, r²SCAN+rVV10 gives 2.11. Doubts: the gas often reacted with the film in DFT; the cells with no path may be the higher ones; in DFT the gas reacts on its path; a cell's value may be too low; a relaxation failed.", "r²SCAN+rVV10": 2.11, "rev-vdW-DF2": 2.38, "PBE0-D3(BJ)": 2.23, "r²SCAN": 2.39}, {"member": "N₂", "note": "In 5 of 5 cells, r²SCAN+rVV10 gives 4.03, 4.32, 3.83, 4.84 and 3.42. Doubts: the gas sometimes reacted with the film in DFT; a cell's value may be too low; a lower path may have been missed; a cell's value is only a lower bound.", "r²SCAN+rVV10": 4.03, "rev-vdW-DF2": 4.18, "PBE0-D3(BJ)": 4.47, "r²SCAN": 4.45}, {"member": "O₂", "note": "In 5 of 5 cells, r²SCAN+rVV10 gives 3.49, 3.04, 2.92, 3.63 and 2.98. Doubts: a lower path may have been missed; the gas is partly an ion; spin has passed to the film; a cell's value is only a lower bound.", "r²SCAN+rVV10": 3.04, "rev-vdW-DF2": 3.29, "PBE0-D3(BJ)": 3.66, "r²SCAN": 3.41}], "agreement": {"margin": 0.05, "all methods but r²SCAN": {"on_each_member's_sign": {"agree": 8, "disagree": 0}, "on_each_pair's_order": {"agree": 27, "disagree": 0, "too_close_to_tell": 1}}, "all methods": {"on_each_member's_sign": {"agree": 8, "disagree": 0}, "on_each_pair's_order": {"agree": 26, "disagree": 0, "too_close_to_tell": 2}}, "rev-vdW-DF2 against r²SCAN+rVV10": {"on_each_member's_sign": {"agree": 8, "disagree": 0}, "on_each_pair's_order": {"agree": 27, "disagree": 0, "too_close_to_tell": 1}, "mean_difference": 0.145, "mean_absolute_difference_as_percent_of_the_mean_size": 5.0, "mean_absolute_difference_in_changes_between_members_as_percent_of_their_mean_size": 7.2}, "PBE0-D3(BJ) against r²SCAN+rVV10": {"on_each_member's_sign": {"agree": 8, "disagree": 0}, "on_each_pair's_order": {"agree": 27, "disagree": 0, "too_close_to_tell": 1}, "mean_difference": 0.191, "mean_absolute_difference_as_percent_of_the_mean_size": 7.7, "mean_absolute_difference_in_changes_between_members_as_percent_of_their_mean_size": 18.3}, "r²SCAN against r²SCAN+rVV10": {"on_each_member's_sign": {"agree": 8, "disagree": 0}, "on_each_pair's_order": {"agree": 26, "disagree": 0, "too_close_to_tell": 2}, "mean_difference": 0.264, "mean_absolute_difference_as_percent_of_the_mean_size": 9.0, "mean_absolute_difference_in_changes_between_members_as_percent_of_their_mean_size": 11.4}}}, {"quantity": "the barrier to diffusion, which is the highest energy on the lowest endless path minus the lowest site's, in eV", "methods_and_checks": ["Plane-wave PAW DFT in VASP 6.6.1, at Γ, as medians over up to five periodic amorphous cells of about 100 to 150 atoms, each with one whole, neutral molecule or atom of the gas. The cells were quenched by a learned potential, or built by bond switching with an assumed chemistry, and then relaxed by DFT. A learned potential proposed the sites and paths, with N₂ standing in for O₂ and NO, and r²SCAN+rVV10 converged those that decide. The other methods are single points at its structures, and r²SCAN alone lacks long-range dispersion. There is no zero-point or thermal term. Only the whole gas is followed. One that reacts with a film may be held more tightly, or pass through in another form, which these values leave out. r²SCAN+rVV10's medians, with zero-point energy, were compared with measurements by marks that were set beforehand. Plain, melt-quenched amorphous SiO₂ passes, against silica glass. For He, Ne, H₂, O₂, Ar and N₂ the barriers to diffusion are off by 0.11 eV (14%) on average, and the permeabilities, at 200 to 1,000 °C, by a factor of 5. With Kr too, the permeabilities' activation energies are off by 0.16 eV (19%). Ar's barriers are too high, and O₂'s and N₂'s too low. SiO₂ of ordinary density that was built by bond switching is too open: its permeabilities are about 30 times too high, and their activation energies just miss their mark of 25%. A looser set of four barriers to diffusion, whose real films may differ from these cells, is off by 44%, and misses its mark of 35%. He's in amorphous ZrSiO₄ is within 1%, and water's is too low by under 10% in SiO₂ and by about a quarter in porous SiCOH, but H₂'s in hydrogenated carbon is six times too high. Against membranes that probably have pores or defects, with no mark, the activation energies of He and H₂ in SiC:H are six to eight times too high, and in the most methylated SiCOH, He's is about 20% too high and CO₂'s a third of the measured one. So a deposited film may pass a gas far more easily than these cells do. No other member was checked."], "members": [{"member": "He", "note": "In 5 of 5 cells, r²SCAN+rVV10 gives 1.56, 1.31, 1.14, 1.70 and 1.00.", "r²SCAN+rVV10": 1.31, "rev-vdW-DF2": 1.26, "PBE0-D3(BJ)": 1.38, "r²SCAN": 1.32}, {"member": "Ne", "note": "In 5 of 5 cells, r²SCAN+rVV10 gives 2.41, 2.29, 1.69, 2.79 and 1.91. Doubts: a cell's value is only a lower bound; a cell's value may be too low; a lower path may have been missed.", "r²SCAN+rVV10": 2.29, "rev-vdW-DF2": 2.19, "PBE0-D3(BJ)": 2.39, "r²SCAN": 2.31}, {"member": "Ar", "note": "In 5 of 5 cells, r²SCAN+rVV10 gives 4.50, 3.27, 2.62, 4.10 and 3.22. Doubts: a lower path may have been missed; a cell's value may be too low; a relaxation failed.", "r²SCAN+rVV10": 3.27, "rev-vdW-DF2": 3.34, "PBE0-D3(BJ)": 3.35, "r²SCAN": 3.28}, {"member": "Kr", "note": "In 5 of 5 cells, r²SCAN+rVV10 gives 5.09, 3.49, 2.91, 4.05 and 3.50. Doubts: a lower path may have been missed; a cell's value is only a lower bound.", "r²SCAN+rVV10": 3.5, "rev-vdW-DF2": 3.66, "PBE0-D3(BJ)": 3.52, "r²SCAN": 3.5}, {"member": "H₂", "note": "In 5 of 5 cells, r²SCAN+rVV10 gives 1.92, 1.80, 1.40, 2.05 and 1.22. Doubts: the gas sometimes reacted with the film in DFT; a relaxation failed.", "r²SCAN+rVV10": 1.8, "rev-vdW-DF2": 1.7, "PBE0-D3(BJ)": 1.8, "r²SCAN": 1.81}, {"member": "H₂O", "note": "In 1 of 5 cells, r²SCAN+rVV10 gives 2.61. Doubts: the gas often reacted with the film in DFT; the cells with no path may be the higher ones; in DFT the gas reacts on its path; a cell's value may be too low; a relaxation failed.", "r²SCAN+rVV10": 2.61, "rev-vdW-DF2": 2.5, "PBE0-D3(BJ)": 2.69, "r²SCAN": 2.62}, {"member": "N₂", "note": "In 5 of 5 cells, r²SCAN+rVV10 gives 3.86, 3.54, 2.96, 3.90 and 2.54. Doubts: the gas sometimes reacted with the film in DFT; a cell's value may be too low; a lower path may have been missed; a cell's value is only a lower bound.", "r²SCAN+rVV10": 3.54, "rev-vdW-DF2": 3.34, "PBE0-D3(BJ)": 3.73, "r²SCAN": 3.55}, {"member": "O₂", "note": "In 5 of 5 cells, r²SCAN+rVV10 gives 3.55, 2.50, 2.36, 3.06 and 2.41. Doubts: a lower path may have been missed; the gas is partly an ion; spin has passed to the film; a cell's value is only a lower bound.", "r²SCAN+rVV10": 2.5, "rev-vdW-DF2": 2.41, "PBE0-D3(BJ)": 2.83, "r²SCAN": 2.52}], "agreement": {"margin": 0.05, "all methods but r²SCAN": {"on_each_member's_sign": {"agree": 8, "disagree": 0}, "on_each_pair's_order": {"agree": 25, "disagree": 2, "too_close_to_tell": 1}}, "all methods": {"on_each_member's_sign": {"agree": 8, "disagree": 0}, "on_each_pair's_order": {"agree": 25, "disagree": 2, "too_close_to_tell": 1}}, "rev-vdW-DF2 against r²SCAN+rVV10": {"on_each_member's_sign": {"agree": 8, "disagree": 0}, "on_each_pair's_order": {"agree": 26, "disagree": 0, "too_close_to_tell": 2}, "mean_difference": -0.0525, "mean_absolute_difference_as_percent_of_the_mean_size": 4.2, "mean_absolute_difference_in_changes_between_members_as_percent_of_their_mean_size": 13.2}, "PBE0-D3(BJ) against r²SCAN+rVV10": {"on_each_member's_sign": {"agree": 8, "disagree": 0}, "on_each_pair's_order": {"agree": 26, "disagree": 1, "too_close_to_tell": 1}, "mean_difference": 0.109, "mean_absolute_difference_as_percent_of_the_mean_size": 4.2, "mean_absolute_difference_in_changes_between_members_as_percent_of_their_mean_size": 12.0}, "r²SCAN against r²SCAN+rVV10": {"on_each_member's_sign": {"agree": 8, "disagree": 0}, "on_each_pair's_order": {"agree": 27, "disagree": 0, "too_close_to_tell": 1}, "mean_difference": 0.0112, "mean_absolute_difference_as_percent_of_the_mean_size": 0.4, "mean_absolute_difference_in_changes_between_members_as_percent_of_their_mean_size": 0.7}}}]}